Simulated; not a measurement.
{"formula": "Ag2HfF6", "space_group": "P-62m", "property": "point defect", "of": {"defect": "Al on Hf's site"}, "method": {"name": "r²SCAN supercell at one k-point, searched from several starting structures in PBEsol, corrected for its size, and set against HSE06's band edges", "program": "VASP 6.6.1, with our DFT code for the band edges and the permittivity, and pydefect 0.10.1 for the correction", "known_error": "Twenty-four acceptors' levels were 0.26 eV from measured ones on average, and mostly too deep; formation energies were 0.5 eV off for Schottky and Frenkel pairs, nearly all in halides, and a like calculation of neutral oxygen vacancies was 0.8 eV off."}, "notes": ["Charges from +3 to −1 were calculated, in a supercell of 81 atoms whose images lie 10.2 Å apart. There, at one mean-value k-point, away from Γ, VASP relaxed 17 defect structures with PBEsol, and then, with r²SCAN, the best at each charge that the defect held. A relaxation stops, often at its first step in the second functional, once it is predicted to gain under 4 meV more in the first or 8 meV in the second, and that gain is counted. One that runs out of steps may have up to 50 meV left. The size correction (after Kumagai and Oba) uses a static permittivity of 7.4 to 13.4 by axis.", "The band edges are HSE06's, by our DFT code, 4.6 eV apart. Aligned by the mean electrostatic potential, HSE06's valence-band top lies 1.08 eV below r²SCAN's, and its conduction-band bottom 0.55 eV above r²SCAN's, whose gap is 2.93 eV with the supercell's settings. These values leave out spin–orbit coupling, which narrows the ground state's gap by 0.21 eV. Unless it is said below, a deep level stays put while those edges move, so its depth changes by that edge's shift.", "Only the nearest neighbours are listed, so longer bonds may be left out.", "The remaining notes are on the crystal's structure and ground state.", "r²SCAN puts Cu's and Ag's filled d levels too high, so such a compound's gap is typically 1 to 2 eV too narrow, and can close.", "With spin–orbit coupling a gap in r²SCAN is usually too narrow, so it needn't be nearer the real one than the gap without."], "caution": "Some of these results are doubtful; see the notes after them.", "values": {"stable_charges": null, "transition_levels": null}, "structure": {"cell": {"a": 6.143, "c": 3.411}, "sites": [["Ag", "2c", "1/3", "2/3", 0], ["Hf", "1b", 0, 0, 0.5], ["F", "3f", 0.2279, 0, 0], ["F", "3g", 0.664, 0, 0.5]], "relaxed_in": "r²SCAN", "starting_structure": "a calculated one, made by putting other elements into a structure from the Materials Project or the Crystallography Open Database and relaxing it with the learned potential PET-OMat"}, "ground_state": {"method": "r²SCAN", "program": "our DFT code", "energy_above_hull_meV_per_atom": 15, "magnetic_order": "none"}, "notes_on_the_results": {"notes": ["The defect's levels aren't settled, since at a charge of +1 a run didn't finish or didn't settle.", "The study goes on without counting those runs of the defect, so none of the numbers below is settled. That leaves no calculated state at a charge of +1, though one there may be stable. It may lie far lower, so any formation energy below may be far too high, and any charge beyond those that were calculated is a guess. As the Fermi level rises through the gap, the defect's charge goes from 0 to −1. (0/−1) lies 2.07 eV above the valence-band top and 2.49 eV below the conduction-band bottom: its hole traps itself on a single Ag (one with 8 F neighbours). That comes from the closed shell's own orbital, counted from the band edge, which avoids the self-interaction that spreads such a carrier. This level moves with that edge, so HSE06's shift is no part of its depth. A missing state could only deepen the acceptor level.", "At a charge of −1, it has 5 F at 1.71 to 1.80 Å, where Hf had 9 F at 2.06 to 2.21 Å (of which 4 F are now 2.81 to 2.85 Å away), and lies 0.4 Å off the site, and one F atom has moved 0.7 Å towards the defect's site. At a charge of 0 the defect has the trapped hole. 80% of its orbital is on one Ag, with 7% on one F nearby. The Ag's 8 bonds to F, of 2.44 to 2.68 Å, change by between −0.36 and +0.09 Å. The Ag moves 0.26 Å relative to those neighbours.", "Formation energy, not settled: 1.09 eV with the Fermi level in mid-gap (1.30 eV at the valence-band top and −1.19 eV at the conduction-band bottom), under the conditions of growth that favour the defect most, with chemical potentials, counted from the elements at 0 K, of −10.53 eV for Al and −13.69 eV for Hf, in equilibrium with solid AgF from our own calculations, solid Ag₇Hf₆F₃₁ (structure by analogy), solid Ag₃F₄ (structure by analogy) and solid Ag₂AlF₅ from Alexandria. Where the energy is below zero, the defect would form until it had moved the Fermi level. These energies put the crystal 7 meV per atom above its competing phases of other formulas, which is within the functional's error, so it is taken as level with them, which narrows the chemical potentials' range or fixes them.", "At a charge of 0 the defect can capture an electron from the conduction-band bottom, which frees 2.49 eV. Its luminescence isn't settled, since its levels aren't, so these numbers are only for information. The atoms then move, by 6.6 amu^½ Å in mass-weighted distance, and give 1.55 eV to phonons, so the emission peaks at 0.94 eV. Of that relaxation, 0.38 eV is the correction for the cell's size, mostly for the ions' polarisation beyond it. The motion and its forces are only those within the cell. By the forces that set off that motion, the phonons' mean energy is 40 meV, and so the Huang–Rhys factor is 38. That makes the band 0.59 eV wide at half its height in the cold, and 0.73 eV at 300 K. The two states' parabolas cross 0.14 eV up, which is the classical barrier to capture without light. Any error in HSE06's gap passes into these energies.", "The remaining notes are on the crystal's structure and ground state.", "The crystal lies 15 meV per atom above another structure of this formula, one built by analogy with a form of K₂HfF₆, in space group C2/c."]}, "run_times": {"this_property": ["Our DFT code, r²SCAN single point (9 atoms, 112 k-points): 7 s on 4 vCPUs (Intel Xeon 6975P-C).", "Our DFT code, HSE06 single point with band energies (9 atoms, 54 k-points, bands at 1 k-point): 14 s on 16 vCPUs (AMD EPYC).", "Our DFT code, r²SCAN single point with band energies (9 atoms, 225 k-points, bands at 4 k-points): 7 s on 4 vCPUs (Intel Xeon 6975P-C).", "Our DFT code, r²SCAN DFPT Γ-point phonons, permittivity and Born charges with their ground state (9 atoms, 112 k-points, further k-points of its own for the field's response): 44 s on 4 vCPUs (AMD EPYC).", "pydefect, finite-size charge corrections, 25 runs: 2 to 3 s each on 4 vCPUs, summing to 59 s.", "Its runs, timed or not, include those on the perfect crystal, and any on an element, but not those behind its hull of competing phases."]}}